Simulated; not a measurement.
{"series": "A molecule breaks one of a surface atom's bonds (the etchant: HF; the proton's relay: a group of the surface; the atom's end groups: (OH); the atom's bonds to the solid: 3; the kind of bond: an end group's)", "what_changes": "the surface and its site", "about": "These values are gathered from the members' own records, and the series may have further members that aren't given here. A pair of members is compared in the methods that have both. The methods disagree on it if two put it in opposite orders, each by more than any stated margin, and it's otherwise too close to tell if one is within that margin. Signs are counted likewise. A percentage is null where the mean size is within the margin. Agreement between methods doesn't show that they're right.", "quantities": [{"quantity": "the reaction energy, in eV", "methods_and_checks": [{"for": ["amorphous Si₂N₂O with 1.7 NH₂, 3.4 OH and 3.4 NH per nm²; site 1; (*NH)₂(*O)Si(OH); bond to OH"], "about": "Plane-wave PAW DFT on slabs in VASP 6.6.1, with no zero-point terms. A learned potential proposed the structures, r²SCAN+rVV10 converged them, and any other method is a single point on those. Where 17 saddles from the same search were set against experiments, mostly for small molecules on silicon and metals, r²SCAN+rVV10's energy from the gas was off by 0.38 eV on average (70% of their mean size), and too low in 16. Against seven measured activation energies of eliminations from silanes, halodisilanes and germanes in the gas, r²SCAN+rVV10 with zero-point terms was off by 0.18 eV on average (8%), and missed our mark on the changes between like reactions (0.28 eV off, or about 100% of their mean size). On those molecules ωB97M-V (7%) and CCSD(T) (5%) met our marks. The highest step of one atom's removal didn't predict the measured activation energies of eight whole etches of Si and SiO₂, and missed our mark. Three of those, all by halogens or their atoms, had a stage for which no path to a stable product was found, and the other five were off by 0.8 eV on average (about 80%). These checks, and any counts of repeated searches, are from calculations in our DFT code, another code. The quickest 26 of 28 steps that were searched afresh in both codes had the same sort of outcome, though in one a search found only a part of the path. Their r²SCAN+rVV10 barriers and other energies differed by a mean 0.018 eV (under 2%), and by at most 0.05 eV but for two reaction energies (0.13 and 0.28 eV), whose searches probably found different products. The other 2 weren't compared. RPBE has no dispersion term, so can put a state that dispersion binds, as it does a large adsorbed molecule, far too high. The methods' agreement is therefore also counted without it."}, {"for": ["α-quartz SiO₂(10-10) with 7.6 vicinal silanols per nm²; site 1; (*O)₃Si(OH); bond to OH", "β-Si₃N₄(0001) with 6.0 OH and 6.0 NH per nm²; site 1; (*N)₂(*NH)Si(OH); bond to OH"], "about": "Plane-wave PAW DFT on slabs in VASP 6.6.1, with no zero-point terms. A learned potential proposed the structures, r²SCAN+rVV10 converged them, and any other method is a single point on those. Where 17 saddles from the same search were set against experiments, mostly for small molecules on silicon and metals, r²SCAN+rVV10's energy from the gas was off by 0.38 eV on average (70% of their mean size), and too low in 16. Against seven measured activation energies of eliminations from silanes, halodisilanes and germanes in the gas, r²SCAN+rVV10 with zero-point terms was off by 0.18 eV on average (8%), and missed our mark on the changes between like reactions (0.28 eV off, or about 100% of their mean size). On those molecules ωB97M-V (7%) and CCSD(T) (5%) met our marks. The highest step of one atom's removal didn't predict the measured activation energies of eight whole etches of Si and SiO₂, and missed our mark. Three of those, all by halogens or their atoms, had a stage for which no path to a stable product was found, and the other five were off by 0.8 eV on average (about 80%). These checks, and any counts of repeated searches, are from calculations in our DFT code, another code. The quickest 26 of 28 steps that were searched afresh in both codes had the same sort of outcome, though in one a search found only a part of the path. Their r²SCAN+rVV10 barriers and other energies differed by a mean 0.018 eV (under 2%), and by at most 0.05 eV but for two reaction energies (0.13 and 0.28 eV), whose searches probably found different products. The other 2 weren't compared. RPBE has no dispersion term, so can put a state that dispersion binds, as it does a large adsorbed molecule, far too high. The methods' agreement is therefore also counted without it. A value “on a cluster” is a hybrid's on the slab, corrected to the named method on a cluster that is cut from it, and so isn't independent of that hybrid's."}], "members": [{"member": "amorphous Si₂N₂O with 1.7 NH₂, 3.4 OH and 3.4 NH per nm²; site 1; (*NH)₂(*O)Si(OH); bond to OH", "note": "Its own record lists a doubt.", "r²SCAN+rVV10": -0.28, "HSE06-D3(BJ)": -0.24, "rev-vdW-DF2": -0.25, "RPBE": -0.38}, {"member": "α-quartz SiO₂(10-10) with 7.6 vicinal silanols per nm²; site 1; (*O)₃Si(OH); bond to OH", "note": "Its own record lists a doubt. It's to the lowest product found. The path's own is -0.02 eV in r²SCAN+rVV10. ", "r²SCAN+rVV10": -0.14, "HSE06-D3(BJ)": -0.1, "rev-vdW-DF2": -0.06, "RPBE": -0.16}, {"member": "β-Si₃N₄(0001) with 6.0 OH and 6.0 NH per nm²; site 1; (*N)₂(*NH)Si(OH); bond to OH", "note": "Its own record lists a doubt.", "r²SCAN+rVV10": -0.32, "CCSD(T) on a cluster": -0.29, "HSE06-D3(BJ)": -0.26, "rev-vdW-DF2": -0.27, "RPBE": -0.41, "ωB97M-V on a cluster": -0.3}], "agreement": {"margin": 0.03, "all methods but RPBE and CCSD(T) on a cluster and ωB97M-V on a cluster": {"on_each_member's_sign": {"agree": 3, "disagree": 0}, "on_each_pair's_order": {"agree": 2, "disagree": 0, "too_close_to_tell": 1}}, "all methods": {"on_each_member's_sign": {"agree": 3, "disagree": 0}, "on_each_pair's_order": {"agree": 2, "disagree": 0, "too_close_to_tell": 1}}, "HSE06-D3(BJ) against r²SCAN+rVV10": {"on_each_member's_sign": {"agree": 3, "disagree": 0}, "on_each_pair's_order": {"agree": 2, "disagree": 0, "too_close_to_tell": 1}, "mean_difference": 0.0467, "mean_absolute_difference_as_percent_of_the_mean_size": 18.9, "mean_absolute_difference_in_changes_between_members_as_percent_of_their_mean_size": 11.1}, "rev-vdW-DF2 against r²SCAN+rVV10": {"on_each_member's_sign": {"agree": 3, "disagree": 0}, "on_each_pair's_order": {"agree": 2, "disagree": 0, "too_close_to_tell": 1}, "mean_difference": 0.0533, "mean_absolute_difference_as_percent_of_the_mean_size": 21.6, "mean_absolute_difference_in_changes_between_members_as_percent_of_their_mean_size": 27.8}, "RPBE against r²SCAN+rVV10": {"on_each_member's_sign": {"agree": 3, "disagree": 0}, "on_each_pair's_order": {"agree": 2, "disagree": 0, "too_close_to_tell": 1}, "mean_difference": -0.07, "mean_absolute_difference_as_percent_of_the_mean_size": 28.4, "mean_absolute_difference_in_changes_between_members_as_percent_of_their_mean_size": 44.4}}}, {"quantity": "the adsorption energy, in eV", "methods_and_checks": ["Plane-wave PAW DFT on slabs in VASP 6.6.1, with no zero-point terms. A learned potential proposed the structures, r²SCAN+rVV10 converged them, and any other method is a single point on those. Where 17 saddles from the same search were set against experiments, mostly for small molecules on silicon and metals, r²SCAN+rVV10's energy from the gas was off by 0.38 eV on average (70% of their mean size), and too low in 16. Against seven measured activation energies of eliminations from silanes, halodisilanes and germanes in the gas, r²SCAN+rVV10 with zero-point terms was off by 0.18 eV on average (8%), and missed our mark on the changes between like reactions (0.28 eV off, or about 100% of their mean size). On those molecules ωB97M-V (7%) and CCSD(T) (5%) met our marks. The highest step of one atom's removal didn't predict the measured activation energies of eight whole etches of Si and SiO₂, and missed our mark. Three of those, all by halogens or their atoms, had a stage for which no path to a stable product was found, and the other five were off by 0.8 eV on average (about 80%). These checks, and any counts of repeated searches, are from calculations in our DFT code, another code. The quickest 26 of 28 steps that were searched afresh in both codes had the same sort of outcome, though in one a search found only a part of the path. Their r²SCAN+rVV10 barriers and other energies differed by a mean 0.018 eV (under 2%), and by at most 0.05 eV but for two reaction energies (0.13 and 0.28 eV), whose searches probably found different products. The other 2 weren't compared. RPBE has no dispersion term, so can put a state that dispersion binds, as it does a large adsorbed molecule, far too high. The methods' agreement is therefore also counted without it. A value “on a cluster” is a hybrid's on the slab, corrected to the named method on a cluster that is cut from it, and so isn't independent of that hybrid's."], "members": [{"member": "α-quartz SiO₂(10-10) with 7.6 vicinal silanols per nm²; site 1; (*O)₃Si(OH); bond to OH", "note": "Its own record lists a doubt.", "r²SCAN+rVV10": -0.68, "CCSD(T) on a cluster": -0.61, "HSE06-D3(BJ)": -0.64, "rev-vdW-DF2": -0.63, "RPBE": -0.32, "ωB97M-V on a cluster": -0.63}, {"member": "β-Si₃N₄(0001) with 6.0 OH and 6.0 NH per nm²; site 1; (*N)₂(*NH)Si(OH); bond to OH", "note": "Its own record lists a doubt. Its path starts with one bond already parted, for which no saddle was located.", "r²SCAN+rVV10": -0.59, "CCSD(T) on a cluster": -0.51, "HSE06-D3(BJ)": -0.52, "rev-vdW-DF2": -0.54, "RPBE": -0.27, "ωB97M-V on a cluster": -0.52}], "agreement": {"margin": 0.03, "all methods but CCSD(T) on a cluster and RPBE and ωB97M-V on a cluster": {"on_each_member's_sign": {"agree": 2, "disagree": 0}, "on_each_pair's_order": {"agree": 1, "disagree": 0}}, "all methods": {"on_each_member's_sign": {"agree": 2, "disagree": 0}, "on_each_pair's_order": {"agree": 1, "disagree": 0}}, "HSE06-D3(BJ) against r²SCAN+rVV10": {"on_each_member's_sign": {"agree": 2, "disagree": 0}, "on_each_pair's_order": {"agree": 1, "disagree": 0}, "mean_difference": 0.055, "mean_absolute_difference_as_percent_of_the_mean_size": 8.7, "mean_absolute_difference_in_changes_between_members_as_percent_of_their_mean_size": 33.3}, "rev-vdW-DF2 against r²SCAN+rVV10": {"on_each_member's_sign": {"agree": 2, "disagree": 0}, "on_each_pair's_order": {"agree": 1, "disagree": 0}, "mean_difference": 0.05, "mean_absolute_difference_as_percent_of_the_mean_size": 7.9, "mean_absolute_difference_in_changes_between_members_as_percent_of_their_mean_size": 0.0}, "CCSD(T) on a cluster against r²SCAN+rVV10": {"on_each_member's_sign": {"agree": 2, "disagree": 0}, "on_each_pair's_order": {"agree": 1, "disagree": 0}, "mean_difference": 0.075, "mean_absolute_difference_as_percent_of_the_mean_size": 11.8, "mean_absolute_difference_in_changes_between_members_as_percent_of_their_mean_size": 11.1}, "RPBE against r²SCAN+rVV10": {"on_each_member's_sign": {"agree": 2, "disagree": 0}, "on_each_pair's_order": {"agree": 1, "disagree": 0}, "mean_difference": 0.34, "mean_absolute_difference_as_percent_of_the_mean_size": 53.5, "mean_absolute_difference_in_changes_between_members_as_percent_of_their_mean_size": 44.4}, "ωB97M-V on a cluster against r²SCAN+rVV10": {"on_each_member's_sign": {"agree": 2, "disagree": 0}, "on_each_pair's_order": {"agree": 1, "disagree": 0}, "mean_difference": 0.06, "mean_absolute_difference_as_percent_of_the_mean_size": 9.4, "mean_absolute_difference_in_changes_between_members_as_percent_of_their_mean_size": 22.2}}}]}